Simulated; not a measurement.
{"series": "Permittivity and gap: perovskite SrMO₃ with 2 Al for M and 1 O vacancy in 8 formula units, in the lowest arrangement found, stress-free", "what_changes": "M", "about": "These values are gathered from the members' own records, and the series may have further members that aren't given here. A pair of members is compared in the methods that have both. The methods disagree on it if two put it in opposite orders, each by more than any stated margin, and it's otherwise too close to tell if one is within that margin. Signs are counted likewise. A percentage is null where the mean size is within the margin. Agreement between methods doesn't show that they're right.", "quantities": [{"quantity": "1000 over the mean static permittivity"}, {"quantity": "the permittivity between fields of ±1 MV/cm along the most polarisable axis", "methods_and_checks": [{"for": ["Hf"], "about": "DFT in VASP at 0 K, in small ordered cells, from structures that the learned potential PET-MAD proposed. Each functional has its own relaxations. For such cells it has no check against measurements. A doped cell is one arrangement in one shape of cell, either of which can decide the sign of a change."}, {"for": ["Ti"], "about": "DFT in VASP at 0 K, in small ordered cells, from structures that the learned potential PET-MAD proposed. Each functional has its own relaxations. Of the checks against measurements that bear on such cells, r²SCAN+rVV10 passed none and missed 1, as the members' records say. A doped cell is one arrangement in one shape of cell, either of which can decide the sign of a change."}], "agreement": {"margin": 4.1, "all methods": {"on_each_pair's_order": {"agree": 1, "disagree": 0}}, "LDA against r²SCAN+rVV10": {"on_each_pair's_order": {"agree": 1, "disagree": 0}, "mean_difference": -6.9, "mean_absolute_difference_as_percent_of_the_mean_size": 9.0}}}, {"quantity": "the gap, in eV", "methods_and_checks": ["DFT in VASP at 0 K, in small ordered cells, from structures that the learned potential PET-MAD proposed. Each functional has its own relaxations, but for the hybrids and any G₀W₀, which are on the r²SCAN+rVV10 structures. Of the checks against measurements that bear on such cells, HSE06 passed 1 and missed none, as the members' records say. A doped cell is one arrangement in one shape of cell, either of which can decide the sign of a change."], "agreement": {"margin": 0.02, "all methods": {"on_each_pair's_order": {"agree": 1, "disagree": 0}}, "LDA against r²SCAN+rVV10": {"on_each_pair's_order": {"agree": 1, "disagree": 0}, "mean_difference": -0.355, "mean_absolute_difference_as_percent_of_the_mean_size": 12.1}, "HSE06 against r²SCAN+rVV10": {"on_each_pair's_order": {"agree": 1, "disagree": 0}, "mean_difference": 1.11, "mean_absolute_difference_as_percent_of_the_mean_size": 37.9}, "dielectric-dependent hybrid against r²SCAN+rVV10": {"on_each_pair's_order": {"agree": 1, "disagree": 0}, "mean_difference": 1.45, "mean_absolute_difference_as_percent_of_the_mean_size": 49.5}}}]}